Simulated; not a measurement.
{"material": "amorphous SiO₂/largely crystalline HfO₂ with an oxide layer of 75% Tm and 25% In", "family": "dipole layers between amorphous silica and largely crystalline hafnia", "design": {"dopant": "Tm", "codopant": "In", "share": 25}, "added_cations_1e14_per_cm2": {"In": 1.81, "Tm": 5.44}, "method": "Learned potentials made this structure. NEP89 quenched the two films, and PET-MAD relaxed them, and then, with every mass set to 25 u, melted the middle of the stack at 5000 K, held it at 3200 K for 4.5 ps, cooled it to 1400 K in 9 ps and then to 100 K, and relaxed it. r²SCAN in our DFT code at 500 eV (PAW, Γ point, dipole correction) then relaxed it for up to 12 steps, towards 0.12 eV/Å. Atoms tagged 0 stayed where the potentials put them, and those tagged 2 moved as one body. The undoped stacks' and crystalline oxides' values were calculated beforehand in our DFT code, with the same PAW files. A threshold shift is the vacuum step of a blank, which is the same stack with a layer of HfO₂, less this stack's. The learned potential is poor for open 4f shells, so it melted Lu in place of Tm, and only the DFT relaxation tells the two apart. There Tm is trivalent, with its 4f electrons held in the core, so their levels are left out of the gap.", "check_against_measurements": "This method missed its check: for six elements, differences between mean shifts were 0.32 V off, where 0.25 was allowed and predicting no change gives 0.44. That supports a large change's direction, and not its size. The other quantities are unchecked. No measured shift was compared for In. No measured shift was compared for Tm.", "limits": "There is no silicon channel, gate metal or fixed charge, and the layer was put at the interface by hand. The potentials have no explicit long-range electrostatics. PET-MAD's energies favour large dipoles more than r²SCAN's do, so it probably exaggerates differences between layers. The slab's free faces can set its gap. The melt's height is fixed by an assumed volume for each oxide, which the added thickness mostly repeats.", "note": "This is one small glass. Its step scatters from glass to glass by 0.6 to 1.2 V, depending on the layer, so only the mean of many is a prediction. A state's shares are as our DFT code divides it among the atoms, and another division would give other shares.", "caution": "Some of these results are doubtful; see the notes after them.", "zero_of_the_shifts": "The blank only adds HfO₂ to HfO₂, which should shift nothing, yet its vacuum step lies 0.26 ± 0.05 V from that of the stack with no layer, for an unknown cause. So the zero of these shifts is unsure by about that much, and those from the blank were mostly more negative than the measured ones. This layer's mean shift is negative from the blank and positive from the stack with no layer, so the calculation doesn't show which way it moves a threshold.", "threshold_shift_of_all_cells_V": {"mean": -0.171, "standard_error": 0.075, "cells": 128, "mean_from_the_stack_with_no_layer": 0.094}, "r2SCAN": {"vacuum_step_hafnia_less_silica_eV": -1.275, "slab_gap_eV": 3.78, "highest_filled_state_shares": {"O": 0.95, "Si": 0.01, "Hf": 0.01, "In": 0.0, "Tm": 0.01}, "lowest_empty_state_shares": {"O": 0.42, "Si": 0.0, "Hf": 0.55, "In": 0.02, "Tm": 0.01}, "threshold_shift_V": -0.63, "largest_force_left_eV_per_angstrom": 0.363, "dopants": {"In": {"effective_coordination_number": 4.36, "oxygen_bond_angstrom": 2.072, "share_of_its_oxygens_on_Si": 0.56, "share_of_its_oxygens_on_Hf": 0.56}, "Tm": {"effective_coordination_number": 5.31, "oxygen_bond_angstrom": 2.209, "share_of_its_oxygens_on_Si": 0.33, "share_of_its_oxygens_on_Hf": 0.8}}, "Si_O_Si_bridges": 40, "oxygens_on_one_Si": 15, "O_O_bonds": 0}, "structure_from_the_learned_potentials": {"cell_angstrom": [10.5, 10.5, 29.0], "elements": "O O O O O Si O Si O O O O Si O Si O Si O Si O O O O Si O Si Si Si O Si O O O Si O Si Si O Si Si O O Si O O Si O Si O O O O O O O Si Si O O O O Si O O O O O O Si O O Si O Hf O O O O Hf Hf O O Hf O O Hf O O Hf O Hf O O O O O Hf O Hf O O O O O O O Hf O O O Hf Hf Hf O O Hf O Hf Hf O O O Hf Hf Hf O O O O O O Hf Hf Hf O O Hf O O O O O O Hf In Tm O O O O O O O Tm O Tm Tm O O In O Tm Tm O", "tags": "00010111010101100110000000010110111000000010110111001100010111111011110112222121121122112121222212112222122121122112121222111122211211121111121211111111111111111111", "positions_angstrom": [[1.98, 3.914, 7.857], [7.871, 2.614, 7.975], [5.545, 5.747, 6.479], [4.348, 7.527, 9.94], [4.013, 0.08, 5.899], [0.082, 1.673, 12.114], [2.273, 3.804, 12.97], [10.07, 4.63, 11.114], [9.98, 6.447, 5.097], [6.858, 0.151, 12.03], [4.756, 4.007, 8.246], [2.348, 2.38, 15.358], [0.583, 4.335, 8.586], [6.582, 8.864, 10.31], [3.329, 7.414, 11.36], [0.914, 9.46, 8.836], [7.845, 2.907, 6.36], [10.215, 3.29, 12.05], [4.02, 0.392, 9.145], [8.814, 4.104, 5.839], [8.344, 1.584, 5.524], [6.611, 7.559, 8.156], [1.002, 4.284, 5.443], [5.262, 9.753, 6.515], [1.362, 9.98, 6.323], [8.335, 0.04, 6.047], [10.143, 5.045, 5.938], [0.704, 7.031, 16.343], [5.351, 8.254, 5.891], [6.339, 3.991, 12.238], [9.206, 0.978, 12.625], [2.798, 0.661, 8.15], [10.008, 5.78, 12.233], [7.149, 9.049, 11.821], [0.412, 3.948, 14.852], [9.176, 7.733, 5.736], [5.084, 4.227, 6.677], [10.095, 8.07, 7.032], [2.203, 3.553, 6.269], [0.196, 9.522, 7.388], [6.27, 3.27, 6.109], [4.989, 9.603, 8.102], [1.508, 2.991, 14.138], [9.394, 0.018, 7.302], [8.266, 1.726, 10.339], [4.842, 3.27, 9.683], [2.123, 1.965, 5.964], [3.507, 4.281, 12.055], [0.664, 9.419, 12.771], [6.083, 3.837, 10.591], [6.756, 10.362, 6.386], [8.835, 9.25, 5.118], [3.709, 8.401, 12.552], [6.285, 8.373, 12.989], [10.26, 2.956, 8.759], [2.582, 0.539, 6.551], [6.294, 7.138, 6.609], [3.586, 10.165, 10.449], [7.734, 7.048, 5.928], [3.523, 3.505, 10.605], [8.732, 4.308, 10.199], [7.839, 1.401, 11.878], [7.12, 5.208, 12.936], [4.852, 3.873, 12.86], [0.85, 1.151, 10.867], [10.331, 5.324, 7.54], [4.997, 1.665, 9.33], [0.772, 4.944, 10.071], [8.733, 2.888, 9.317], [7.258, 2.698, 12.638], [3.7, 4.014, 5.861], [5.59, 8.258, 9.24], [4.21, 3.967, 15.854], [1.854, 7.351, 22.375], [5.352, 0.668, 23.903], [0.104, 0.981, 22.076], [5.351, 3.475, 23.841], [8.68, 1.416, 20.289], [8.855, 2.1, 22.37], [2.502, 9.672, 17.452], [3.053, 2.52, 17.882], [1.852, 0.668, 23.898], [4.297, 1.892, 16.136], [4.289, 0.11, 17.379], [5.355, 8.728, 23.849], [5.355, 7.352, 22.379], [2.872, 9.424, 15.441], [0.949, 0.333, 16.798], [3.605, 10.016, 23.474], [1.572, 10.082, 19.287], [0.106, 10.018, 23.472], [7.135, 4.662, 18.519], [3.603, 0.982, 22.083], [8.854, 5.915, 23.9], [5.349, 5.914, 23.902], [7.108, 8.76, 21.898], [10.134, 7.725, 12.933], [0.104, 6.234, 22.081], [9.036, 4.408, 17.523], [1.883, 7.393, 20.256], [1.852, 5.914, 23.896], [3.603, 6.235, 22.08], [1.85, 3.475, 23.835], [7.103, 6.236, 22.087], [7.764, 4.478, 15.906], [3.597, 3.504, 21.885], [0.101, 4.764, 23.465], [0.506, 3.725, 18.114], [0.103, 8.755, 21.895], [8.823, 7.781, 20.302], [7.381, 6.378, 19.632], [3.6, 4.765, 23.467], [5.352, 2.1, 22.374], [9.331, 5.281, 19.495], [6.639, 10.419, 18.859], [7.105, 10.018, 23.479], [5.455, 6.877, 20.295], [1.852, 2.1, 22.367], [7.972, 9.98, 20.173], [1.857, 8.726, 23.844], [8.852, 3.476, 23.839], [0.099, 3.506, 21.882], [0.554, 4.332, 20.02], [3.655, 6.61, 19.464], [0.364, 8.556, 19.574], [0.869, 8.086, 17.647], [7.102, 3.509, 21.888], [7.104, 0.985, 22.089], [8.855, 8.727, 23.852], [6.076, 9.036, 15.645], [4.712, 1.046, 14.471], [7.102, 4.765, 23.472], [5.786, 4.657, 16.797], [3.568, 3.228, 19.607], [5.945, 2.533, 17.121], [8.858, 0.669, 23.9], [5.692, 9.016, 17.532], [1.639, 2.473, 20.213], [5.242, 2.329, 20.206], [2.369, 4.991, 19.856], [8.678, 8.564, 11.9], [3.612, 8.758, 21.893], [9.974, 5.995, 16.615], [8.855, 7.354, 22.38], [6.771, 7.158, 14.558], [1.087, 10.12, 14.721], [9.479, 9.905, 18.934], [0.469, 7.97, 14.99], [8.859, 2.438, 17.822], [1.763, 7.639, 11.018], [3.527, 5.856, 11.802], [8.765, 6.946, 14.231], [5.67, 6.442, 16.046], [2.167, 4.167, 16.648], [2.084, 6.222, 16.39], [6.981, 2.218, 18.903], [0.126, 1.291, 18.551], [4.4, 4.941, 18.502], [3.911, 8.112, 18.145], [1.5, 9.698, 10.729], [0.956, 1.577, 13.512], [8.949, 4.831, 14.138], [4.619, 9.538, 14.065], [7.05, 7.698, 18.294]]}, "structure_after_r2SCAN": {"cell_angstrom": [10.5, 10.5, 29.0], "elements": "O O O O O Si O Si O O O O Si O Si O Si O Si O O O O Si O Si Si Si O Si O O O Si O Si Si O Si Si O O Si O O Si O Si O O O O O O O Si Si O O O O Si O O O O O O Si O O Si O Hf O O O O Hf Hf O O Hf O O Hf O O Hf O Hf O O O O O Hf O Hf O O O O O O O Hf O O O Hf Hf Hf O O Hf O Hf Hf O O O Hf Hf Hf O O O O O O Hf Hf Hf O O Hf O O O O O O Hf In Tm O O O O O O O Tm O Tm Tm O O In O Tm Tm O", "tags": "00010111010101100110000000010110111000000010110111001100010111111011110112222121121122112121222212112222122121122112121222111122211211121111121211111111111111111111", "positions_angstrom": [[1.98, 3.914, 7.857], [7.871, 2.614, 7.975], [5.545, 5.747, 6.479], [4.36, 7.706, 9.937], [4.013, 0.08, 5.899], [0.237, 1.885, 12.265], [2.336, 4.099, 12.96], [10.145, 4.731, 11.024], [9.98, 6.447, 5.097], [7.139, -0.011, 12.151], [4.756, 4.007, 8.246], [2.949, 2.858, 15.258], [0.583, 4.335, 8.586], [6.722, 8.95, 10.226], [3.425, 7.611, 11.384], [0.914, 9.46, 8.836], [7.845, 2.907, 6.36], [10.29, 3.508, 12.132], [4.047, 0.436, 9.127], [8.814, 4.104, 5.839], [8.344, 1.584, 5.524], [6.611, 7.559, 8.156], [1.002, 4.284, 5.443], [5.262, 9.753, 6.515], [1.362, 9.98, 6.323], [8.335, 0.04, 6.047], [10.143, 5.045, 5.938], [1.459, 7.231, 16.051], [5.351, 8.254, 5.891], [6.454, 3.974, 12.166], [9.326, 1.234, 12.733], [2.798, 0.661, 8.15], [10.171, 6.001, 11.969], [7.488, 8.938, 11.674], [0.585, 4.047, 14.99], [9.176, 7.733, 5.736], [5.084, 4.227, 6.677], [10.095, 8.07, 7.032], [2.203, 3.553, 6.269], [0.196, 9.522, 7.388], [6.27, 3.27, 6.109], [4.989, 9.603, 8.102], [1.788, 3.253, 14.241], [9.394, 0.018, 7.302], [8.316, 1.704, 10.359], [4.891, 3.298, 9.684], [2.123, 1.965, 5.964], [3.588, 4.473, 12.014], [0.817, 9.811, 12.679], [6.186, 3.845, 10.513], [6.756, 10.362, 6.386], [8.835, 9.25, 5.118], [3.959, 8.584, 12.523], [6.684, 8.077, 12.776], [10.26, 2.956, 8.759], [2.582, 0.539, 6.551], [6.294, 7.138, 6.609], [3.59, 10.286, 10.462], [7.734, 7.048, 5.928], [3.602, 3.587, 10.626], [8.799, 4.322, 10.164], [7.941, 1.377, 11.92], [7.472, 5.03, 12.792], [4.971, 4.151, 12.778], [0.927, 1.456, 10.928], [10.331, 5.324, 7.54], [5.031, 1.693, 9.3], [0.882, 4.958, 10.018], [8.745, 2.875, 9.323], [7.034, 2.514, 12.567], [3.7, 4.014, 5.861], [5.657, 8.319, 9.235], [5.171, 4.128, 15.565], [2.89, 7.389, 22.046], [6.388, 0.706, 23.573], [1.14, 1.019, 21.747], [6.387, 3.513, 23.511], [9.69, 1.38, 19.908], [9.891, 2.139, 22.04], [3.447, 9.753, 17.205], [4.006, 2.554, 17.623], [2.888, 0.706, 23.568], [5.096, 2.06, 15.917], [5.23, 0.19, 17.039], [6.391, 8.766, 23.519], [6.391, 7.39, 22.05], [3.677, 9.297, 15.266], [1.942, 0.454, 16.504], [4.641, 10.054, 23.145], [2.501, 10.207, 19.032], [1.142, 10.056, 23.143], [8.078, 4.785, 18.236], [4.639, 1.02, 21.753], [9.89, 5.954, 23.57], [6.385, 5.952, 23.573], [8.144, 8.798, 21.568], [10.633, 7.929, 12.701], [1.14, 6.272, 21.751], [10.06, 4.484, 17.077], [2.878, 7.482, 19.95], [2.888, 5.952, 23.566], [4.639, 6.273, 21.75], [2.886, 3.513, 23.506], [8.139, 6.274, 21.758], [8.515, 4.665, 15.682], [4.633, 3.542, 21.556], [1.137, 4.802, 23.135], [1.5, 3.861, 17.807], [1.139, 8.793, 21.565], [9.928, 7.767, 19.994], [8.421, 6.454, 19.328], [4.636, 4.803, 23.137], [6.388, 2.138, 22.044], [10.268, 5.274, 19.215], [7.56, 10.629, 18.432], [8.141, 10.056, 23.149], [6.479, 6.828, 19.985], [2.888, 2.138, 22.037], [8.88, 9.878, 19.633], [2.893, 8.764, 23.514], [9.888, 3.514, 23.509], [1.135, 3.544, 21.552], [1.507, 4.41, 19.713], [4.638, 6.694, 19.253], [1.35, 8.644, 19.288], [1.915, 8.18, 17.365], [8.138, 3.547, 21.558], [8.14, 1.024, 21.759], [9.891, 8.765, 23.522], [6.928, 9.31, 15.325], [4.964, 1.128, 14.226], [8.138, 4.804, 23.142], [6.714, 4.772, 16.594], [4.544, 3.278, 19.342], [6.812, 2.646, 16.857], [9.894, 0.707, 23.57], [6.59, 9.11, 17.248], [2.645, 2.537, 19.904], [6.237, 2.412, 19.899], [3.319, 5.074, 19.592], [9.051, 8.626, 11.642], [4.648, 8.796, 21.563], [10.692, 6.374, 16.598], [9.891, 7.392, 22.051], [7.485, 7.418, 14.592], [1.951, 10.209, 14.474], [10.453, 9.906, 18.499], [1.13, 8.174, 14.731], [9.828, 2.532, 17.459], [1.803, 7.87, 11.236], [3.557, 6.031, 11.692], [9.382, 7.077, 14.078], [6.68, 6.826, 16.387], [3.296, 4.492, 16.594], [2.732, 6.29, 15.79], [7.998, 2.298, 18.595], [1.064, 1.375, 18.258], [5.204, 5.021, 18.155], [4.856, 8.234, 17.982], [1.502, 9.996, 10.658], [1.194, 1.835, 13.62], [9.382, 4.945, 13.806], [5.272, 9.639, 13.814], [8.086, 8.172, 18.374]]}, "notes_on_the_results": {"known_limit": "Where our DFT code holds a lanthanide's 4f shell in the core, it uses pslibrary's PAW files with an added f projector. That projector was set by agreement with VASP, so a repeat in VASP isn't wholly independent. "}, "run_times": ["melt and quench of 2 cells with the learned potential PET-MAD, 64 runs (164 atoms): 2,062 to 6,628 s each on 4 vCPUs (AMD EPYC, Intel Xeon).", "r²SCAN relaxation in our DFT code, 128 runs (164 atoms): 166 to 1,168 s each on 16 vCPUs (AMD EPYC, Intel Xeon).", "HSE06 single point in our DFT code, 4 runs (164 atoms): 522 to 1,091 s each on 16 vCPUs (AMD EPYC, Intel Xeon)."]}